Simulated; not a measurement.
{"formula": "Cs4Pb3F10", "space_group": "I4/mmm", "property": "relaxed structure and formation energy", "method": {"name": "r²SCAN", "program": "dft", "known_error": "On oxides and halides in our tests, it missed measured formation enthalpies by 0.07 eV per atom and volumes by 1% on average. Its competing phases and elements may have used any of our builds. Put on one zero, their energies agreed within 0.13 meV per atom in nine of ten, but about one magnetic run in fifty ended in another state."}, "notes": ["A learned potential took the relaxation's first steps, and DFT finished it. No distortion of lower symmetry was looked for, except any that an order of spins or orbitals brings, so the crystal may be unstable against one.", "The values with spin–orbit coupling rest on a further run, with no atom moved. All the others leave it out. In our tests on four compounds of Pb, formation energies lay 0.12 eV per atom below measured enthalpies on average without the coupling, and 0.03 below with it.", "The hull is built from a list of measured and predicted phases of these elements, in the same method. Most of those were relaxed by a learned potential and then loosely by DFT, which in a few left the potential's cell as it was.", "Without spin–orbit coupling, which lowers free atoms of Tl, Pb, Bi and Po, the cohesive energy is too high.", "A label such as Cs1 counts that element's sites, in the structure's order.", "The formation energy is relative to bcc Cs, fcc Pb and F₂ molecules.", "Our list of phases has no other structure of this formula, so none was compared.", "Without spin–orbit coupling, the gap in r²SCAN of a halide of Tl or Pb is typically about 10% too narrow.", "With spin–orbit coupling a gap in r²SCAN is usually too narrow, so it needn't be nearer the real one than the gap without."], "structure": {"cell": {"a": 4.832, "c": 34.177}, "sites": [["Cs", "4e", 0, 0, 0.296], ["Cs", "4e", 0, 0, 0.4302], ["Pb", "2a", 0, 0, 0], ["Pb", "4e", 0, 0, 0.1423], ["F", "4c", 0, 0.5, 0], ["F", "4e", 0, 0, 0.0707], ["F", "4e", 0, 0, 0.2124], ["F", "8g", 0, 0.5, 0.1412]], "relaxed_in": "r²SCAN", "before_relaxation": {"source": "a calculated one from the Alexandria database", "space_group": "I4/mmm", "cell": {"a": 4.9, "c": 34.658}, "sites": [["Cs", "4e", 0, 0, 0.2953], ["Cs", "4e", 0, 0, 0.4302], ["Pb", "2a", 0, 0, 0], ["Pb", "4e", 0, 0, 0.1425], ["F", "4c", 0, 0.5, 0], ["F", "4e", 0, 0, 0.0706], ["F", "4e", 0, 0, 0.2121], ["F", "8g", 0, 0.5, 0.1423]]}}, "values": {"formation_energy_eV_per_atom": -2.715, "energy_above_hull_meV_per_atom": 11, "cohesive_energy_eV_per_atom": 3.89, "band_gap_eV": 3.42, "gap_is_direct": true, "least_direct_gap_eV": 3.42, "density_g_per_cm3": 5.59, "volume_Å3_per_atom": 23.47, "magnetic_order": "none", "formation_energy_with_spin_orbit_eV_per_atom": -2.652, "band_gap_with_spin_orbit_eV": 2.43, "least_direct_gap_with_spin_orbit_eV": 2.43, "dimensions_of_bonding": 3, "is_polar": false, "nearest_neighbours_Å": {"Pb–F": 2.39, "Cs–F": 2.86}, "neighbours": {"Cs1": "9 F (1 at 2.86, 4 at 3.23 and 4 at 3.43 Å)", "Cs2": "12 F (4 at 3.40, 4 at 3.42 and 4 at 3.43 Å) [CsF₁₂ cuboctahedron]", "Pb1 and Pb2": "6 F at 2.39 to 2.45 Å [PbF₆ octahedron]", "F1, F2 and F4": "2 Pb at 2.42 to 2.45 Å (178 to 180° apart) and 4 Cs at 3.23 to 3.43 Å", "F3": "1 Pb at 2.39 Å and 5 Cs (1 at 2.86 and 4 at 3.43 Å)"}, "lowest_mixture_of_other_formulas": [{"formula": "CsPbF3", "space_group": "Pnma", "share_of_atoms": 0.882, "formation_energy_eV_per_atom": -2.709, "structure_is_by_analogy": true}, {"formula": "CsF", "space_group": "Fm-3m", "share_of_atoms": 0.118, "formation_energy_eV_per_atom": -2.856, "structure_is_from": "the Materials Project"}], "energy_above_that_mixture_meV_per_atom": 11}, "notes_on_the_results": {"notes": ["Through its 6 F, Pb1 shares corners with 6 Pb (Pb–F–Pb 180°). Through its 6 F, Pb2 shares corners with 5 Pb (Pb–F–Pb 178 to 180°). That count leaves out Cs.", "The CsPbF₃ in the mixture lies 12 meV per atom below a measured form, which is in space group Pm-3m (COD 1525673).", "The relaxed crystal is itself among the listed phases, one from Alexandria.", "No moments survive from a start with parallel spins.", "The band gap is direct, at the zone-boundary point k = (0.5, 0.5, 0). Here k is in the reciprocal axes of the conventional cell."]}, "run_times": {"relaxation_and_ground_state": ["The learned potential PET-MAD, first guess at the structure, which DFT may not use (17 atoms): 11 s on 4 vCPUs (Intel Xeon).", "r²SCAN single point, 3 runs (17 atoms): from 7 s (25 k-points) to 12 s (25 k-points, spin-polarised) on 4 vCPUs, summing to 28 s.", "r²SCAN relaxation (17 atoms, 25 k-points, 5 steps): 15 s on 4 vCPUs (Intel Xeon 6975P-C).", "r²SCAN single point with band energies, 2 runs (17 atoms, 25 k-points): 11 s (bands at 8 k-points) and 15 s (bands at 31 k-points) on 4 vCPUs (Intel Xeon).", "r²SCAN+SOC single point with band energies (17 atoms, 25 k-points, bands at 8 k-points): 30 s on 4 vCPUs (Intel Xeon 6975P-C).", "r²SCAN+SOC single point with band energies (17 atoms, 25 k-points, with a search for the band edges over many further k-points): 3 s on one H100 GPU.", "Together these used 7.3 vCPU-minutes and 3 s of an H100."]}}